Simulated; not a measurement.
{"formula": "NaErO2", "space_group": "R-3m", "property": "electric field gradients and quadrupole couplings", "method": {"name": "r²SCAN", "program": "our DFT code", "known_error": "In our tests on 74 crystals, 83 quadrupole couplings of various elements lay typically 10% from the measured ones, and within 25% four times in five, though small ones can be far off."}, "notes": ["The gradients are for atoms at rest. Vzz is the tensor's principal value of largest size. A coupling is the size of eQVzz/h, for the isotope's tabulated quadrupole moment Q (Stone, IAEA, INDC(NDS)-0833, 2021).", "Any hyperfine field from the 4f moments of Er is left out.", "The remaining notes are on the crystal's structure and ground state.", "A real form can lie above another if it is made at high pressure or temperature. DFT can also misrank two forms, as r²SCAN puts rutile above anatase, and hcp Co above bcc.", "Er is calculated as trivalent, with its 4f electrons held in the core, so their moment and levels are left out. Its PAW file is pslibrary's, regenerated with an added f projector that was set by agreement with VASP.", "The gap in r²SCAN is usually too narrow, but the 4f levels that are left out, above all Pr's and Tb's, can really lie inside a wide gap, and make the real one narrower still."], "caution": "The crystal's structure or ground state is in some doubt; see the notes after the results.", "structure": {"cell": {"a": 3.356, "c": 16.444}, "sites": [["Na", "3a", 0, 0, 0], ["Er", "3b", 0, 0, 0.5], ["O", "6c", 0, 0, 0.2371]], "relaxed_in": "r²SCAN", "starting_structure": "a measured one from the Crystallography Open Database"}, "values": {"sites": {"Na": {"Vzz_1e21_V_per_m2": -0.29, "asymmetry": 0.0, "Vzz_axis": "along c", "isotope": "23Na", "quadrupole_coupling_size_MHz": 0.742, "highest_NQR_line_MHz": 0.371}, "Er": {"Vzz_1e21_V_per_m2": null}, "O": {"Vzz_1e21_V_per_m2": 0.35, "asymmetry": 0.0, "isotope": "17O", "quadrupole_coupling_size_MHz": 0.216, "highest_NQR_line_MHz": 0.065}}}, "ground_state": {"method": "r²SCAN", "program": "our DFT code", "energy_above_hull_meV_per_atom": 6, "magnetic_order_without_4f_moments": "none"}, "notes_on_the_results": {"notes": ["In 10²¹ V/m², Vzz comes out as +14.9 (asymmetry 0.00) at Er. That isn't given as a value, since the 4f electrons are frozen as a round shell, which leaves out their own gradient.", "The remaining notes are on the crystal's structure and ground state.", "The crystal lies 6 meV per atom above another structure of this formula, a measured one (COD 1533712) in space group C2/c."]}, "run_times": {"this_property": ["Our DFT code, r²SCAN single point with electric field gradients (4 atoms, 864 k-points): 3 s on 4 vCPUs (AMD EPYC)."]}}